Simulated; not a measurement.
{"formula": "Sr8Bi5S", "space_group": "I-4", "property": "Bader charges", "method": {"name": "r²SCAN+rVV10, with Bader's analysis of the density", "program": "our DFT code", "known_error": "In our tests on over 100 crystals, our DFT code's and VASP's mean charges of an element differed by 0.01 e in the median, and by about 0.3 e at most, in perchlorates, where our DFT code's match a calculation with all the electrons."}, "notes": ["A Bader charge is not an oxidation state: in a salt it's usually smaller, and in an alloy it also counts how the atoms share the space.", "Our own script averages the atoms' charges, and gives any maximum of the density on a bond between two like atoms of a non-metal or metalloid to those atoms.", "Electrons between the atoms, as in an electride, count as an atom's unless the density has a maximum there.", "The values leave out spin–orbit coupling."], "caution": "The crystal's structure or ground state is in some doubt; see the notes after the results.", "values": {"mean_charges_e": {"Sr": 1.37, "Bi": -1.87, "S": -1.59}, "mean_basin_volumes_Å3": {"Sr": 21.9, "Bi": 55.9, "S": 41.1}}, "structure": {"cell": {"a": 9.909, "c": 10.099}, "sites": [["Sr", "8g", 0.0646, 0.1949, 0.2973], ["Sr", "8g", 0.0768, 0.3229, 0.9419], ["Bi", "2a", 0, 0, 0], ["Bi", "8g", 0.1261, 0.2512, 0.6206], ["S", "2c", 0, 0.5, 0.25]], "relaxed_in": "r²SCAN+rVV10", "starting_structure": "a calculated one from the Alexandria database"}, "ground_state": {"method": "r²SCAN+rVV10", "program": "our DFT code", "energy_above_hull_meV_per_atom": 47, "magnetic_order": "none"}, "notes_on_the_results": {"notes": ["The remaining notes are on the crystal's structure and ground state.", "The ground state's Fermi level lies about 0.4 eV below a gap of about 1.1 eV, with 1 hole between them for every 14 atoms.", "Spin–orbit coupling takes the ground state's density of states at the Fermi level from 0.51 to 0.34 per eV per atom. So large a change may come from a sharp peak, and is then unreliable."]}, "run_times": {"this_property": ["Our DFT code, r²SCAN+rVV10 single point with Bader charges (14 atoms, 192 k-points): 23 s on 16 vCPUs (AMD EPYC)."]}}